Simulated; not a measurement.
{"formula": "K3Na3ScBr8", "space_group": "R-3m", "property": "relaxed structure and formation energy", "method": {"name": "r²SCAN+rVV10", "program": "dft"}, "notes": ["A learned potential took the relaxation's first steps, and DFT finished it. No distortion of lower symmetry was looked for, except any that an order of spins or orbitals brings, so the crystal may be unstable against one.", "The hull is built from a list of measured and predicted phases of these elements, in the same method. Most of those were relaxed by a learned potential and then loosely by DFT, which in a few left the potential's cell as it was.", "In our tests the cohesive energies of 22 transition metals missed by 0.4 eV per atom on average, and a compound carries its elements' errors in proportion.", "A label such as Br1 counts that element's sites, in the structure's order.", "The formation energy is relative to bcc K, bcc Na, hcp Sc (ferromagnetic in r²SCAN+rVV10, unlike the real metal; the moments lower that metal by about 40 meV per Sc atom) and solid Br₂.", "Our list of phases has no other structure of this formula, so none was compared.", "Without a U, the gap in r²SCAN+rVV10 of a compound with moments on an open d shell can be several times too narrow.", "r²SCAN+rVV10 can choose the wrong magnetic order, or give one to a crystal that really has none."], "caution": "Some of these results are doubtful; see the notes after them.", "structure": {"cell": {"a": 8.571, "c": 22.098}, "sites": [["K", "9d", 0.5, 0, 0.5], ["Na", "9e", 0.5, 0, 0], ["Sc", "3a", 0, 0, 0], ["Br", "6c", 0, 0, 0.259], ["Br", "18h", 0.1583, 0.8417, 0.0693]], "relaxed_in": "r²SCAN+rVV10", "before_relaxation": {"source": "a calculated one from the Alexandria database", "space_group": "R-3m", "cell": {"a": 8.788, "c": 22.566}, "sites": [["K", "9d", 0.5, 0, 0.5], ["Na", "9e", 0.5, 0, 0], ["Sc", "3a", 0, 0, 0], ["Br", "6c", 0, 0, 0.2588], ["Br", "18h", 0.1549, 0.8451, 0.0683]]}}, "values": {"formation_energy_eV_per_atom": -1.832, "energy_above_hull_meV_per_atom": 41, "cohesive_energy_eV_per_atom": 3.31, "band_gap_eV": 0.65, "gap_is_direct": false, "least_direct_gap_eV": 0.7, "density_g_per_cm3": 3.08, "volume_Å3_per_atom": 31.24, "magnetic_order": "ferromagnetic", "kind_of_order_is_decided_in_this_method": false, "net_moment_μB_per_formula_unit": 1.0, "dimensions_of_bonding": 3, "is_polar": false, "nearest_neighbours_Å": {"Sc–Br": 2.8, "Na–Br": 2.96, "K–Br": 3.21}, "neighbours": {"K": "6 Br (2 at 3.21 and 4 at 3.23 Å) [KBr₆ octahedron, angles 78 to 102°]", "Na": "6 Br (4 at 2.96 and 2 at 2.97 Å) [NaBr₆ octahedron, angles 81 to 99°]", "Sc": "6 Br at 2.80 Å [ScBr₆ octahedron, angles 87 to 93°]", "Br1": "3 Na at 2.97 Å and 3 K at 3.21 Å", "Br2": "1 Sc at 2.80 Å, 2 Na at 2.96 Å and 2 K at 3.23 Å"}, "lowest_mixture_of_other_formulas": [{"formula": "K3ScBr6", "space_group": "P2_1/c", "share_of_atoms": 0.444, "formation_energy_eV_per_atom": -2.0, "structure_is_by_analogy": true}, {"formula": "NaBr", "space_group": "Fm-3m", "share_of_atoms": 0.4, "formation_energy_eV_per_atom": -1.8, "structure_is_from": "the Materials Project"}, {"formula": "KBr", "space_group": "Fm-3m", "share_of_atoms": 0.133, "formation_energy_eV_per_atom": -1.979, "structure_is_from": "the Materials Project"}, {"formula": "Sc", "share_of_atoms": 0.022}], "energy_above_that_mixture_meV_per_atom": 41}, "notes_on_the_results": {"notes": ["Another state ties with parallel spins, which are shown by convention.", "Through its 6 Br, Na shares edges with 4 Na and 2 Sc. Through its 6 Br, Sc shares edges with 6 Na. That count leaves out K.", "The magnetic order is undecided, since the lowest states are too close to rank with confidence. The spins lie 8.6 Å or more apart and hardly couple, so they would be paramagnetic at all but the lowest temperatures.", "The band gap is indirect, from a point near k = (0.27, 0.44, 0.44) to Γ. Both edges of the gap belong to the majority spin. The least direct gap within one spin lies at the zone-boundary point k = (0, 0.5, 1). Here k is in the reciprocal axes of the conventional cell."], "on_the_method": {"known_error": "On compounds with a large volume per atom in our tests, it missed measured formation enthalpies by 0.06 eV per atom and volumes by 1.7% on average. Its competing phases and elements may have used any of our builds. Put on one zero, their energies agreed within 0.13 meV per atom in nine of ten, but about one magnetic run in fifty ended in another state."}}, "run_times": {"relaxation_and_ground_state": ["The learned potential PET-MAD, first guess at the structure, which DFT may not use (15 atoms): 8 s on 4 vCPUs (Intel Xeon).", "r²SCAN+rVV10 single point, 4 runs (15 atoms): from 8 s (3×3×3 k-mesh, light settings) to 22 s (3×3×3 k-mesh, spin-polarised, light settings) on 4 vCPUs (Intel Xeon), summing to 62 s.", "r²SCAN+rVV10 single point, 6 runs (spin-polarised): from 8 s (30 atoms, 16 k-points, light settings) to 2.2 min (30 atoms, 64 k-points) on 16 vCPUs, summing to 3.2 min.", "r²SCAN+rVV10 relaxation (15 atoms, 50 k-points, spin-polarised, 5 steps): 19 s on 16 vCPUs (Intel Xeon).", "r²SCAN+rVV10 single point with band energies, 2 runs (15 atoms, 128 k-points, spin-polarised): 15 s (bands at 16 k-points) and 25 s (bands at 50 k-points) on 16 vCPUs (Intel Xeon).", "Together these used 72 vCPU-minutes."]}}